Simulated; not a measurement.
{"formula": "Ca2Pt5Cu2In", "space_group": "P4/mbm", "property": "orbital make-up of the electronic states", "method": {"name": "r²SCAN, with Löwdin's projections of the states", "program": "our DFT code", "known_error": "In our tests on 61 crystals, our DFT code and VASP agreed within 0.05 eV on a centre and 1 point on a share nine times in ten, but another choice of orbitals often changes a share by 10 to 60% of itself, and typically moves a centre by 0.1 eV, or by 0.3 for an early metal's d and 0.7 for a metal's p."}, "notes": ["Our DFT code projects the states on free atoms' orbitals, made orthogonal by Löwdin's method, and our own script averages over energy, so counts and shares are approximate.", "A shell's centre is the mean energy of the middle 80% of its filled states, over all its element's atoms, and its marks are the means around their 10% and 90% points. Its count includes its share of the bonds, so a formally empty shell has one too.", "Energies are from the Fermi level, and states are counted down to −12 eV, or −17 for In 5s and In 5p. A shell may have gaps between its marks, so its centre is a mean and needn't be a level. Weight in a distant band can pull a mark far out, and the centre too.", "Densities of states are of both spins, and are converged to about 5%, except beside narrow peaks and in dips. Those at the Fermi level are averaged over about 0.1 eV, so beside a steep edge they take in its tail.", "The rest of the states lies in shells that aren't named, such as most elements' outer s, or in no orbital, as between the atoms. Most metals' empty p shells aren't projected on, so their neighbours' counts and shares take in part of that weight.", "The empty d shell of Ca is projected on for the shares, and not for the counts.", "The d shell of Ca is wide enough to take in part of the neighbours' states, so its weight at the Fermi level can be too high.", "These states are calculated without spin–orbit coupling, which would split In 5p and Pt 5d."], "structure": {"cell": {"a": 9.368, "c": 3.902}, "sites": [["Ca", "4g", 0.1752, 0.6752, 0], ["Pt", "2c", 0, 0.5, 0.5], ["Pt", "8j", 0.0675, 0.2099, 0.5], ["Cu", "4g", 0.3777, 0.8777, 0], ["In", "2a", 0, 0, 0]], "relaxed_in": "r²SCAN", "starting_structure": "a calculated one from the Alexandria database"}, "values": {"filled_shells": {"Pt 5d": {"electrons_per_atom": 9.2, "centre_eV": -3.05, "lower_mark_eV": -4.9, "upper_mark_eV": -1.2}, "Cu 3d": {"electrons_per_atom": 9.8, "centre_eV": -2.92, "lower_mark_eV": -4.5, "upper_mark_eV": -1.5}, "In 5s": {"electrons_per_atom": 1.3, "centre_eV": -6.11, "lower_mark_eV": -8.4, "upper_mark_eV": -1.7}, "In 5p": {"electrons_per_atom": 2.3, "centre_eV": -3.53, "lower_mark_eV": -6.4, "upper_mark_eV": -0.6}}, "states_at_the_fermi_level_per_eV_per_atom": 0.39, "mean_states_per_eV_per_atom_in_ranges_from_the_fermi_level": {"−1.5 to 0 eV": 0.72, "−0.3 to 0 eV": 0.32, "0 to 0.3 eV": 0.37, "0 to 1.5 eV": 0.31}, "shares_at_the_fermi_level_percent": {"Pt 5d": 38, "In 5p": 15, "Ca 3d": 10, "Cu 3d": 5, "In 5s": 2, "the rest": 30}, "states_at_the_fermi_level_per_eV_per_atom_of_its_element": {"Ca 3d": 0.19, "Pt 5d": 0.29, "Cu 3d": 0.093, "In 5s": 0.081, "In 5p": 0.58}}, "ground_state": {"method": "r²SCAN", "program": "our DFT code", "energy_above_hull_meV_per_atom": 38, "magnetic_order": "none"}, "notes_on_the_results": {"notes": ["Within 1.5 eV of the Fermi level the density of states, per eV and atom and averaged over about 0.1 eV, is highest (1.48) at −1.35 eV. Within 1.5 eV of the Fermi level it is lowest (0.22) at +0.60 eV."]}, "run_times": {"this_property": ["Our DFT code, r²SCAN single point with density of states, 2 runs (20 atoms, 144 k-points, 833-point k-mesh for the density of states): 27 to 90 s each on 16 vCPUs.", "Of these, the runs added for the analysis of the shells (methods run: r²SCAN) used 7.2 vCPU-minutes.", "Of these, the runs added for the analysis of the Fermi level (methods run: r²SCAN) used 24 vCPU-minutes.", "A calculation may also rest on runs that weren't added for it."]}}